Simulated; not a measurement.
{"formula": "Pt3AuZn8", "space_group": "I4/mmm", "property": "plasma frequency and Fermi velocity", "method": {"name": "r²SCAN", "program": "The DFT code and BoltzTraP2 26.3.1", "known_error": "In our tests on 28 metals, its plasma frequencies missed the measured ones by 13% in the median and were mostly too high, most of all in the magnets Fe and FeSn, at 1.7 and 2.6 times the measured."}, "notes": ["BoltzTraP2 interpolated the bands from 3042 irreducible k-points. The sums over the Fermi surface are at 300 K, without spin–orbit coupling. The plasma frequency is Drude's, unscreened. All electrons are taken to have one mean free path λ, which isn't calculated. Correlations that make electrons heavier are left out."], "structure": {"cell": {"a": 5.915, "c": 11.944}, "sites": [["Pt", "2a", 0, 0, 0], ["Pt", "4d", 0, 0.5, 0.25], ["Au", "2b", 0, 0, 0.5], ["Zn", "16m", 0.244, 0.244, 0.1279]], "relaxed_in": "r²SCAN", "starting_structure": "a calculated one from the Alexandria database"}, "values": {"plasma_frequency_eV": 6.81, "rms_fermi_velocity_1e5_m_per_s": 10.3, "resistivity_times_mean_free_path_1e-16_ohm_m2": 12.1, "lowest_plasma_frequency_eV": 6.81, "highest_plasma_frequency_eV": 6.82, "resistivity_times_mean_free_path_along_best_axis_1e-16_ohm_m2": 11.8, "resistivity_times_mean_free_path_along_worst_axis_1e-16_ohm_m2": 12.2}, "ground_state": {"method": "r²SCAN", "program": "dft", "energy_above_hull_meV_per_atom": 93, "magnetic_order": "none"}, "notes_on_the_results": {"notes": ["The plasma frequency is 6.81 eV in the ab plane and 6.82 along c, with a root mean square of 6.81. On their own k-mesh, these sums have 0.29 states per eV and atom at the Fermi level.", "The resistivity times λ is 12.2 × 10⁻¹⁶ Ω m² in the ab plane and 11.8 along c, with a harmonic mean of 12.1.", "The remaining notes are on the crystal's structure and ground state.", "The crystal's relaxation began in space group Fmmm with 12 atoms in the primitive cell, and ended within 0.03 Å of the higher symmetry of space group I4/mmm."]}, "run_times": {"this_property": ["r²SCAN single point with band energies, 11 runs (12 atoms, 200 k-points): from 11 s (bands at 79 k-points) to 76 s (bands at 1,174 k-points) on 16 vCPUs, summing to 5.5 min.", "BoltzTraP2, band interpolation and Boltzmann transport, 5 runs (12 atoms, 7 bands): from 12 s (79 irreducible k-points) to 67 s (3,042 irreducible k-points) on 4 vCPUs (AMD EPYC), summing to 2.1 min.", "Together these used 96 vCPU-minutes."]}}